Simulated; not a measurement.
{"formula": "YBiSiO5", "space_group": "Pbca", "property": "refractive index and optical absorption", "method": {"name": "r²SCAN by independent particles, moved to HSE06's gap, without excitons, local fields, phonons or spin–orbit coupling", "program": "dft", "known_error": "In our tests on 54 crystals with direct gaps over 1.2 eV, it missed the refractive index measured below the gap by 3% on average, while Abbe numbers were about a quarter too high, and absorption near the edge was often only half the measured."}, "notes": ["If p, d or f levels of Bi form a band edge, spin–orbit coupling mixes them, which can brighten a weak or forbidden transition, though not one that parity forbids, and can shrink the spread between polarisations.", "The onsets share the error of HSE06's gap. In our tests on 56 compounds of Tl, Pb or Bi, HSE06 without spin–orbit coupling missed the measured gap by 0.5 eV on average, and was usually too wide.", "Coordinates of k are in the reciprocal axes of the conventional cell.", "The remaining notes are on the crystal's structure and ground state.", "With spin–orbit coupling a gap in r²SCAN is usually too narrow, so it needn't be nearer the real one than the gap without."], "caution": "Some of these results are doubtful; see the notes after them.", "structure": {"cell": {"a": 5.253, "b": 14.892, "c": 10.925}, "sites": [["Y", "8c", 0.0097, 0.0505, 0.1411], ["Bi", "8c", 0.0426, 0.7399, 0.1455], ["Si", "8c", 0.009, 0.0986, 0.5942], ["O", "8c", 0.0538, 0.1949, 0.6667], ["O", "8c", 0.1226, 0.5246, 0.817], ["O", "8c", 0.1806, 0.6229, 0.0208], ["O", "8c", 0.2092, 0.5685, 0.5436], ["O", "8c", 0.247, 0.1513, 0.2631]], "relaxed_in": "r²SCAN", "starting_structure": "a guess, made by putting other elements into another crystal's structure, and relaxing or resizing it with learned potentials"}, "values": {"refractive_index_at_long_wavelengths": 1.97, "electronic_permittivity": 3.89, "refractive_index_at_589_nm": 2.01, "refractive_index_at_589_nm_by_polarisation": {"along a": 2.02, "along b": 2.01, "along c": 2.01}, "birefringence_at_long_wavelengths": 0.009, "birefringence_at_589_nm": 0.011, "abbe_number": 35, "onset_of_direct_absorption_at_1_per_μm_eV": 5.29, "onset_above_band_gap_eV": 0.03, "onset_of_direct_absorption_at_10_per_μm_eV": 5.46, "direct_absorption_at_589_nm_per_μm": 0, "efficiency_of_an_ideal_solar_cell_0.5_μm_thick_by_direct_absorption_percent": 0.0}, "ground_state": {"method": "r²SCAN", "program": "dft", "energy_above_hull_meV_per_atom": 0, "magnetic_order": "none"}, "notes_on_the_results": {"notes": ["Every transition is moved up by 0.79 eV, which makes the least direct gap 5.26 eV, as in HSE06. That is also its band gap.", "The transition across r²SCAN's least direct gap, at a point near k = (0.44, 0, 0), is weak: its Kane energy 2|p|²/m is 0.40 eV, as a mean over polarisations (0.54 along a, 0.00 along b and 0.67 along c). Several states lie at each end, and the Kane energy is summed over those at one end. The first transition at that point whose mean Kane energy is 1 eV or more lies 0.06 eV higher.", "Some polarisation reaches 1 per μm at 5.27 eV, and at 5.36 eV all of them do, a spread of 0.09 eV. By axis, it is first reached at 5.29 eV along a, 5.36 eV along b and 5.27 eV along c.", "Up to 12 eV, the mean ε₂, smoothed by 0.1 eV, has a peak of 5.4 at 8.0 eV.", "Spin–orbit coupling, which is left out, narrows the least direct gap by 0.35 eV, and may move the onsets by as much.", "The remaining notes are on the crystal's structure and ground state.", "The ground state's band edges weren't searched for again with spin–orbit coupling, so its gap with that may be too wide.", "Without spin–orbit coupling, a wide gap in r²SCAN of an oxide of Bi is typically within about 10% of the measured edge of absorption."]}, "run_times": {"this_property": ["HSE06 single point with band energies (64 atoms, 6 k-points, bands at 7 k-points): 29 s on 32 vCPUs (AMD EPYC).", "r²SCAN single point with independent-particle optics (64 atoms, 30 k-points, 465 bands, k·p interpolation between the k-points): 2.1 min on 16 vCPUs (Intel Xeon).", "r²SCAN single point with independent-particle optics (64 atoms, 30 k-points, 1 k-point for the optics, 147 empty bands): 77 s on 16 vCPUs (Intel Xeon).", "Together these used 70 vCPU-minutes."]}}